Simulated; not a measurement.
{"formula": "Ca3N2", "space_group": "Ia-3", "property": "Bader charges", "method": {"name": "r²SCAN, with Bader's analysis of the density", "program": "our DFT code", "known_error": "In our tests on over 100 crystals, our DFT code's and VASP's mean charges of an element differed by 0.01 e in the median, and by about 0.3 e at most, in perchlorates, where our DFT code's match a calculation with all the electrons."}, "notes": ["A Bader charge is not an oxidation state: in a salt it's usually smaller, and in an alloy it also counts how the atoms share the space.", "Our own script averages the atoms' charges, and gives any maximum of the density on a bond between two like atoms of a non-metal or metalloid to those atoms.", "The remaining notes are on the crystal's structure and ground state.", "The gap in r²SCAN is typically 20 to 30% too narrow, by our tests."], "values": {"mean_charges_e": {"Ca": 1.38, "N": -2.07}, "mean_basin_volumes_Å3": {"Ca": 14.5, "N": 24.6}}, "structure": {"cell": {"a": 11.402}, "sites": [["Ca", "48e", 0.096, 0.1396, 0.6326], ["N", "8a", 0, 0, 0], ["N", "24d", 0.2893, 0, 0.25]], "relaxed_in": "r²SCAN", "starting_structure": "a calculated one from the Materials Project"}, "ground_state": {"method": "r²SCAN", "program": "our DFT code", "energy_above_hull_meV_per_atom": 0, "magnetic_order": "none"}, "run_times": {"this_property": ["Our DFT code, r²SCAN single point with Bader charges (40 atoms, 4×4×4 k-mesh): 13 s on 16 vCPUs (AMD EPYC)."]}}